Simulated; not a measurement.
{"formula": "Ru2AuAl3", "space_group": "Cmmm", "property": "relaxed structure and formation energy", "method": {"name": "r²SCAN", "program": "our DFT code", "known_error": "On alloys and other crystals with few anions or none in our tests, it missed measured formation enthalpies by 0.05 eV per atom and volumes by 1.5% on average. Its competing phases and elements may have used one too. Put on one zero, their energies agreed within 0.13 meV per atom in nine of ten, but about one magnetic run in fifty ended in another state."}, "notes": ["A learned potential took the relaxation's first steps, and DFT finished it. No distortion of lower symmetry was looked for, except any that an order of spins or orbitals brings, so the crystal may be unstable against one.", "The values with spin–orbit coupling rest on a further run, with no atom moved. All the others leave it out. In our tests on six compounds, our DFT code and VASP differed by 0.01 eV per atom on average in the coupling's effect on the formation energy.", "The hull is built from a list of measured and predicted phases of these elements, in the same method. Most of those were relaxed by a learned potential and then loosely by DFT, which in a few left the potential's cell as it was.", "In our tests the cohesive energies of 22 transition metals missed by 0.4 eV per atom on average, and a compound carries its elements' errors in proportion.", "The states at the Fermi level are averaged over about 0.1 eV.", "A label such as Al1 counts that element's sites, in the structure's order.", "The formation energy is relative to hcp Ru, fcc Au and fcc Al."], "caution": "Some of these results are doubtful; see the notes after them.", "values": {"formation_energy_eV_per_atom": -0.703, "energy_above_hull_meV_per_atom": 0, "cohesive_energy_eV_per_atom": 5.17, "band_gap_eV": 0.0, "states_at_fermi_level_per_eV_per_atom": 0.17, "unenhanced_sommerfeld_coefficient_mJ_per_K2_per_mol_of_atoms": 0.41, "density_g_per_cm3": 9.57, "volume_Å3_per_atom": 13.88, "magnetic_order": "none", "formation_energy_with_spin_orbit_eV_per_atom": -0.714, "band_gap_with_spin_orbit_eV": 0.0, "states_at_fermi_level_with_spin_orbit_per_eV_per_atom": 0.17, "dimensions_of_bonding": 3, "is_polar": false, "nearest_neighbours_Å": {"Ru–Al": 2.57, "Au–Al": 2.62}, "neighbours": {"Ru": "8 Al (4 at 2.57 and 4 at 2.63 Å), 2 Au at 2.93 Å and 4 Ru at 3.11 Å", "Au": "8 Al (4 at 2.62 and 4 at 2.76 Å), 4 Ru at 2.93 Å and 2 Au at 3.11 Å", "Al1": "4 Ru at 2.57 Å, 4 Au at 2.62 Å and 6 Al (4 at 3.10 and 2 at 3.11 Å)", "Al2": "6 Ru (2 at 2.57 and 4 at 2.63 Å), 2 Au at 2.76 Å and 6 Al (2 at 2.78, 2 at 3.10 and 2 at 3.11 Å)"}, "lowest_mixture_of_other_formulas": [{"formula": "Ru3AuAl4", "space_group": "Pmmm", "share_of_atoms": 0.815, "formation_energy_eV_per_atom": -0.725, "structure_is_from": "Alexandria"}, {"formula": "Au7Al4", "space_group": "P2_1/m", "share_of_atoms": 0.102, "formation_energy_eV_per_atom": -0.349, "structure_is_from": "our own calculations"}, {"formula": "RuAl2", "space_group": "Fddd", "share_of_atoms": 0.083, "formation_energy_eV_per_atom": -0.769, "structure_is_from": "the Materials Project"}], "energy_above_that_mixture_meV_per_atom": -13}, "structure": {"cell": {"a": 4.208, "b": 12.739, "c": 3.108}, "sites": [["Ru", "4i", 0, 0.3397, 0], ["Au", "2a", 0, 0, 0], ["Al", "2c", 0.5, 0, 0.5], ["Al", "4j", 0, 0.179, 0.5]], "relaxed_in": "r²SCAN", "before_relaxation": {"source": "a guess, made by putting other elements into another crystal's structure, and relaxing or resizing it with learned potentials", "space_group": "Cmmm", "cell": {"a": 4.211, "b": 12.737, "c": 3.114}, "sites": [["Ru", "4i", 0, 0.3402, 0], ["Au", "2a", 0, 0, 0], ["Al", "2c", 0.5, 0, 0.5], ["Al", "4j", 0, 0.179, 0.5]]}}, "notes_on_the_results": {"notes": ["Learned potentials relaxed some other structures of this formula and put them higher, and DFT didn't calculate them, so one may still be lower. The nearest is in space group P4/mmm, and is estimated to lie about 20 meV per atom higher.", "The relaxed crystal is itself among the listed phases, one built by analogy with a form of Ru₂CuAl₃.", "No lower state came from starting with parallel spins."]}, "run_times": {"relaxation_and_ground_state": ["The learned potential PET-MAD, first guess at the structure, which DFT may not use (6 atoms): 10 s on 4 vCPUs (Intel Xeon).", "Our DFT code, r²SCAN single point, 5 runs (6 atoms): from 8 s (384 k-points, light settings) to 15 s (1,080 k-points) on 4 vCPUs (AMD EPYC), summing to 55 s.", "Our DFT code, r²SCAN relaxation (6 atoms, 432 k-points, 5 steps): 15 s on 4 vCPUs (AMD EPYC).", "Our DFT code, r²SCAN relaxation (6 atoms, 1,080 k-points, 4 steps): 9 s on 16 vCPUs (AMD EPYC).", "Our DFT code, r²SCAN single point with band energies (6 atoms, 560 k-points, bands at 415 k-points): 6 s on 16 vCPUs (AMD EPYC).", "Our DFT code, r²SCAN single point with density of states (6 atoms, 256 k-points, 2,048-point k-mesh for the density of states): 17 s on 4 vCPUs (AMD EPYC).", "Our DFT code, r²SCAN+SOC single point with density of states (6 atoms, 256 k-points, 2,048-point k-mesh for the density of states): 13 s on 16 vCPUs (AMD EPYC).", "Together these used 14 vCPU-minutes."]}}